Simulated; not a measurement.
{"formula": "Sr3CaFe4O12", "space_group": "Amm2", "property": "Bader charges", "method": {"name": "r²SCAN+U (U = 2.5 eV on Fe), with Bader's analysis of the density", "program": "our DFT code", "known_error": "In our tests on over 100 crystals, our DFT code's and VASP's mean charges of an element differed by 0.01 e in the median, and by about 0.3 e at most, in perchlorates, where our DFT code's match a calculation with all the electrons."}, "notes": ["A Bader charge is not an oxidation state: in a salt it's usually smaller, and in an alloy it also counts how the atoms share the space.", "Our own script averages the atoms' charges, and gives any maximum of the density on a bond between two like atoms of a non-metal or metalloid to those atoms.", "Electrons between the atoms, as in an electride, count as an atom's unless the density has a maximum there.", "The remaining notes are on the crystal's structure and ground state.", "r²SCAN+U can choose the wrong magnetic order, or give one to a crystal that really has none."], "caution": "The crystal's structure or ground state is in some doubt; see the notes after the results.", "values": {"mean_charges_e": {"Sr": 1.63, "Ca": 1.64, "Fe": 1.97, "O": -1.2}, "mean_basin_volumes_Å3": {"Sr": 14.9, "Ca": 11.8, "Fe": 6.6, "O": 11.8}}, "structure": {"cell": {"a": 7.654, "b": 7.646, "c": 7.694}, "sites": [["Sr", "2a", 0, 0, 0], ["Sr", "2a", 0, 0, 0.4981], ["Sr", "2b", 0.5, 0, 0.502], ["Ca", "2b", 0.5, 0, 0.0062], ["Fe", "8f", 0.2518, 0.25, 0.2509], ["O", "4c", 0.2309, 0, 0.2467], ["O", "4c", 0.2777, 0, 0.7614], ["O", "4d", 0, 0.2295, 0.75], ["O", "4e", 0.5, 0.2232, 0.2442], ["O", "8f", 0.2529, 0.2466, 0.5007]], "relaxed_in": "r²SCAN+U (U = 2.5 eV on Fe)", "starting_structure": "a calculated one from the Materials Project"}, "ground_state": {"method": "r²SCAN+U", "program": "our DFT code", "energy_above_hull_meV_per_atom": 12, "magnetic_order": "ferromagnetic"}, "notes_on_the_results": {"notes": ["The remaining notes are on the crystal's structure and ground state.", "The crystal's relaxation began in space group Pm with 20 atoms in the primitive cell, and ended within 0.03 Å of the higher symmetry of space group Amm2.", "The crystal comes out as a metal with its U, which suits insulators: a U favours moments, and an order of charges or orbitals that would open a gap can be missed."]}, "run_times": {"this_property": ["Our DFT code, r²SCAN+U single point with Bader charges (20 atoms, 392 k-points, spin-polarised): 2.0 min on 16 vCPUs (AMD EPYC)."]}}